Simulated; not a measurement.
{"formula": "Pd12SnSb3", "space_group": "P4/mmm", "property": "Mössbauer parameters", "of": {"nucleus": "119Sn"}, "method": {"name": "r²SCAN", "program": "dft", "known_error": "In our tests its isomer shifts missed 27 measured ones by 0.12 mm/s on average, and its splittings were typically a quarter off, and too large for tin(II)."}, "notes": ["The parameters are for atoms at rest. Velocities are for the γ ray of 23.87 keV. The splitting has the sign of eQVzz, for the excited level's tabulated quadrupole moment Q of −132 mb (Stone, IAEA, INDC(NDS)-0833, 2021).", "The isomer shift is against CaSnO₃ or SnO₂, from the density at the nucleus by a straight line that is fitted to the measured shifts of 27 sites. How well it ranks similar crystals hasn't been tested.", "Spin–orbit coupling is left out, which can move the gradients at and beside Sn and Sb. In our tests it moved some heavy elements' by next to nothing, and Bi's in Bi₂Se₃ by over half."], "structure": {"cell": {"a": 4.018, "c": 16.052}, "sites": [["Pd", "1a", 0, 0, 0], ["Pd", "1b", 0, 0, 0.5], ["Pd", "2g", 0, 0, 0.2503], ["Pd", "4i", 0, 0.5, 0.1246], ["Pd", "4i", 0, 0.5, 0.3747], ["Sn", "1c", 0.5, 0.5, 0], ["Sb", "1d", 0.5, 0.5, 0.5], ["Sb", "2h", 0.5, 0.5, 0.2487]], "relaxed_in": "r²SCAN", "starting_structure": "a calculated one from the Alexandria database"}, "values": {"sites": {"Sn": {"isomer_shift_mm_per_s": 1.67, "quadrupole_splitting_mm_per_s": 0.07, "Vzz_1e21_V_per_m2": -0.86, "asymmetry": 0, "Vzz_axis": "along c"}}}, "ground_state": {"method": "r²SCAN", "program": "dft", "energy_above_hull_meV_per_atom": 55, "magnetic_order": "none"}, "notes_on_the_results": {"notes": ["By Löwdin's projections, Sn's valence shell holds 1.42 s and 2.51 p electrons, of which the p orbital along the axis of Vzz holds 0.85 electrons, and the two across it 0.83 each on average. These counts move charge from anions to cations, so they compare only between sites with like neighbours, and to about 0.03 electron. In our tests an imbalance of under 0.2 electron followed the gradient poorly. In a few test crystals an s electron was worth about +3.6 mm/s of shift, and a p electron −0.4."]}, "run_times": {"this_property": ["r²SCAN single point with electric field gradients (16 atoms, 726 k-points): 30 s on 16 vCPUs (Intel Xeon).", "r²SCAN single point with electric field gradients (16 atoms, 324 k-points): 45 s on 4 vCPUs (Intel Xeon).", "r²SCAN single point (16 atoms, 864 k-points): 48 s on 16 vCPUs (Intel Xeon).", "Together these used 24 vCPU-minutes."]}}